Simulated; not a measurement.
{"formula": "Ba2InRuO6", "space_group": "P-3m1", "property": "relaxed structure and formation energy", "method": {"name": "r²SCAN", "program": "dft", "known_error": "On oxides and halides in our tests, it missed measured formation enthalpies by 0.07 eV per atom and volumes by 1% on average. Its competing phases and elements may have used any of our builds. Put on one zero, their energies agreed within 0.13 meV per atom in nine of ten, but about one magnetic run in fifty ended in another state."}, "notes": ["The hull is built from a list of measured and predicted phases of these elements, in the same method. Most of those were relaxed by a learned potential and then loosely by DFT, which in a few left the potential's cell as it was.", "In our tests the cohesive energies of 22 transition metals missed by 0.4 eV per atom on average, and a compound carries its elements' errors in proportion.", "A label such as Ba1 counts that element's sites, in the structure's order.", "The formation energy is relative to bcc Ba, tetragonal In, hcp Ru and O₂ molecules.", "A real form can lie above another if it is made at high pressure or temperature. DFT can also misrank two forms, as r²SCAN puts rutile above anatase, and hcp Co above bcc.", "Its gap is called direct or indirect in the zone of the magnetic cell, which is twice as large as the crystal's primitive cell and folds its bands.", "The calculation leaves out spin–orbit coupling, which is strong on Ru, and can change or remove the moments, and with them the order and any gap.", "r²SCAN can choose the wrong magnetic order, or give one to a crystal that really has none."], "caution": "Some of these results are doubtful; see the notes after them.", "values": {"formation_energy_eV_per_atom": -2.186, "energy_above_hull_meV_per_atom": 29, "cohesive_energy_eV_per_atom": 5.17, "band_gap_eV": 1.28, "gap_is_direct": false, "least_direct_gap_eV": 1.36, "density_g_per_cm3": 6.77, "volume_Å3_per_atom": 14.39, "magnetic_order": "antiferromagnetic", "kind_of_order_is_decided_in_this_method": true, "net_moment_μB_per_formula_unit": 0.0, "dimensions_of_bonding": 3, "is_polar": false, "nearest_neighbours_Å": {"Ru–O": 1.94, "In–O": 2.09, "Ba–O": 2.82}, "neighbours": {"Ba1 and Ba2": "12 O at 2.82 to 3.07 Å", "Ba3": "12 O (3 at 2.94, 6 at 2.95 and 3 at 3.12 Å) [BaO₁₂ cuboctahedron]", "In1 and In2": "6 O at 2.09 to 2.19 Å [InO₆ octahedron, angles 76 to 96°]", "Ru1 and Ru2": "6 O at 1.94 to 2.00 Å [RuO₆ octahedron, angles 85 to 93°]", "O1, O2 and O3": "1 Ru at 1.94 to 2.00 Å, 1 In at 2.09 to 2.19 Å (Ru–O–In 83 to 178°) and 4 Ba at 2.82 to 3.12 Å"}, "shortest_distances_of_other_pairs_Å": {"In–Ru": 2.78, "Ba–In": 3.47, "Ba–Ru": 3.5}, "lowest_mixture_of_other_formulas": [{"formula": "Ba3InRu2O9", "space_group": "P6_3/mmc", "share_of_atoms": 0.375, "formation_energy_eV_per_atom": -2.161, "structure_is_from": "the Materials Project"}, {"formula": "Ba5Ru2O9(O2)", "space_group": "C2/c", "share_of_atoms": 0.225, "formation_energy_eV_per_atom": -2.271, "structure_is_from": "the Materials Project"}, {"formula": "Ba5Ru2O10", "space_group": "C222_1", "share_of_atoms": 0.212, "formation_energy_eV_per_atom": -2.357, "structure_is_by_analogy": true}, {"formula": "In2O3", "space_group": "Ia-3", "share_of_atoms": 0.188, "formation_energy_eV_per_atom": -1.851, "structure_is_from": "the Materials Project"}], "energy_above_that_mixture_meV_per_atom": -17}, "measured": ["Measured at an unlisted temperature: a = 5.866 Å and c = 14.440 Å (Zeitschrift für anorganische und allgemeine Chemie 473, 178, 1981; COD 1528016). The relaxed volume is 0.3% larger. In the measured cell, the relaxed fractional coordinates put every atom within 0.17 Å of its measured place. One Ru atom's 6 nearest O in the measured crystal lie at a mean of 2.10 Å, and in the relaxed one the same atoms lie at a mean of 1.95 Å. One In atom's 6 nearest O in the measured crystal lie at a mean of 2.07 Å, and in the relaxed one the same atoms lie at a mean of 2.14 Å. Either the calculation or the measurement may be at fault, since published coordinates are often much less sure than the cell.", "Measured: volume 14.34 Å³/atom (diffraction)."], "structure": {"cell": {"a": 5.862, "c": 14.509}, "sites": [["Ba", "2c", 0, 0, 0.2473], ["Ba", "2d", "1/3", "2/3", 0.0946], ["Ba", "2d", "1/3", "2/3", 0.4019], ["In", "1a", 0, 0, 0], ["In", "2d", "1/3", "2/3", 0.6514], ["Ru", "1b", 0, 0, 0.5], ["Ru", "2d", "1/3", "2/3", 0.8431], ["O", "6i", 0.1561, 0.8439, 0.5778], ["O", "6i", 0.1728, 0.8272, 0.9155], ["O", "6i", 0.513, 0.487, 0.2427]], "relaxed_in": "r²SCAN", "before_relaxation": {"source": "a measured one from the Crystallography Open Database", "space_group": "P-3m1", "cell": {"a": 5.866, "c": 14.44}, "sites": [["Ba", "2c", 0, 0, 0.25], ["Ba", "2d", "1/3", "2/3", 0.092], ["Ba", "2d", "1/3", "2/3", 0.409], ["In", "1a", 0, 0, 0], ["In", "2d", "1/3", "2/3", 0.659], ["Ru", "1b", 0, 0, 0.5], ["Ru", "2d", "1/3", "2/3", 0.847], ["O", "6i", 0.17, 0.83, 0.583], ["O", "6i", 0.17, 0.83, 0.917], ["O", "6i", 0.5, 0.5, 0.25]]}}, "notes_on_the_results": {"notes": ["DFT reaches this structure both by itself and after a learned potential has taken the relaxation's first steps. No distortion of lower symmetry was looked for, except any that an order of spins or orbitals brings, so the crystal may be unstable against one.", "Through its 12 O, Ba1 shares faces with 6 Ba, 4 In and 4 Ru, and corners with 12 Ba. Through its 12 O, Ba2 shares faces with 7 Ba, 3 In and 4 Ru, and corners with 9 Ba and 3 In. Through its 12 O, Ba3 shares faces with 7 Ba, 4 In and 3 Ru, and corners with 9 Ba and 3 Ru. Through its 6 O, In1 shares faces with 8 Ba, and corners with 6 Ru. Through its 6 O, In2 shares faces with 7 Ba and 1 Ru, and corners with 3 Ba and 3 Ru. Through its 6 O, Ru1 shares faces with 8 Ba, and corners with 6 In. Through its 6 O, Ru2 shares faces with 7 Ba and 1 In, and corners with 3 Ba and 3 In.", "The crystal lies 29 meV per atom above another structure of this formula, one from Alexandria in space group Fm-3m. That structure has a formation energy of −2.215 eV per atom and 13.9 Å³ per atom, and is listed with 10 atoms in its primitive cell. On its own mesh of k-points, that structure's gap is 1.3 eV in r²SCAN (a full calculation may find another magnetic order, and a gap that differs by about 1 eV).", "The Ba₅Ru₂O₁₀ in the mixture lies 10 meV per atom below a measured form, which is in space group P6_3/mmc (COD 4030644).", "The relaxed crystal is itself among the listed phases, one from the Materials Project, and the Materials Project or the COD lists a sample in its space group.", "Without a U, the gap in r²SCAN of a compound with moments on an open d shell can be several times too narrow."]}, "run_times": {"relaxation_and_ground_state": ["The learned potential PET-MAD, first guess at the structure, which DFT may not use (30 atoms): 17 s on 4 vCPUs (AMD EPYC).", "r²SCAN single point, 7 runs (30 atoms): from 10 s (36 k-points, light settings) to 27 s (36 k-points, spin-polarised) on 4 vCPUs, summing to 2.2 min.", "r²SCAN single point, 9 runs (spin-polarised): from 11 s (60 atoms, 16 k-points, light settings) to 83 s (60 atoms, 72 k-points) on 16 vCPUs (AMD EPYC), summing to 4.5 min.", "r²SCAN relaxation, 2 runs (30 atoms, spin-polarised, 6 steps): 11 s (36 k-points) and 28 s (50 k-points) on 16 vCPUs (AMD EPYC).", "r²SCAN single point with band energies, 3 runs (60 atoms, 72 k-points, spin-polarised): from 66 s (bands at 10 k-points) to 2.0 min (bands at 44 k-points) on 16 vCPUs (AMD EPYC), summing to 4.7 min.", "Together these used 2.8 vCPU-hours."]}}